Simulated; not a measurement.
{"formula": "LaCoC2", "space_group": "Cc", "property": "vacancy", "of": {"defect": "La vacancy", "charge": 0}, "method": {"name": "r²SCAN supercell, relaxed in a fixed cell", "program": "dft", "known_error": "In 25 pure metals the vacancy's energy was 0.3 eV from the measured one on average and up to 1.1 eV off; no alloy or metallic compound was checked, and of magnetic compounds only two oxides, whose O vacancies were 0.3 and 0.9 eV too high."}, "notes": ["It is in a supercell of 64 atoms that repeats every 9.9 Å.", "In the compound the chemical potential of La is at most its element's, and wherever it is lower, the vacancy costs less by as much."], "caution": "Some of these results are doubtful; see the notes after them.", "values": {"formation_energy_with_its_atom_put_in_its_element_eV": 4.8, "the_same_with_no_atom_moved_eV": 5.05, "element_as": "double hcp La (space group P6_3/mmc)", "change_of_net_moment_muB": null}, "structure": {"cell": {"a": 5.464, "b": 5.465, "c": 7.403, "beta": 102.31}, "sites": [["La", "4a", 0, 0.075, 0], ["Co", "4a", 0.0582, 0.4271, 0.6934], ["C", "4a", 0.332, 0.1773, 0.7717], ["C", "4a", 0.4836, 0.0765, 0.9238]], "relaxed_in": "r²SCAN", "starting_structure": "a calculated one from the Materials Project"}, "ground_state": {"method": "r²SCAN", "program": "dft", "energy_above_hull_meV_per_atom": 0, "magnetic_order": "none"}, "notes_on_the_results": {"notes": ["Relaxing moves the nearest atoms: 8 C by 0.03 Å outwards on average; 6 Co by 0.01 Å outwards on average.", "A learned potential (PET-OMat) gave DFT its first guess, and found no other low minimum by pushing the atoms around this vacancy.", "It came out with a moment of 2.5 μB, which isn't settled, since r²SCAN gives false moments to some non-magnetic metals.", "The remaining notes are on the crystal's structure and ground state.", "The ground state's bands, in r²SCAN, touch or overlap only slightly, and that functional can close a real gap."]}, "run_times": {"this_property": ["The learned potential PET-OMat, relaxations of a supercell with a vacancy (63 atoms, 1 defect position): 38 s on 16 vCPUs (Intel Xeon).", "r²SCAN relaxation in a fixed cell, 3 runs (24 k-points): from 36 s (63 atoms, 5 steps) to 3.2 min (63 atoms, spin-polarised, 6 steps) on 16 vCPUs, summing to 6.5 min.", "r²SCAN single point, 5 runs: from 20 s (8 atoms, 1,440 k-points) to 6.0 min (63 atoms, 24 k-points, spin-polarised) on 16 vCPUs, summing to 14 min.", "r²SCAN single point (8 atoms, 192 k-points): 25 s on 4 vCPUs (Intel Xeon).", "r²SCAN single point (63 atoms, 180 k-points, spin-polarised): 5.6 min on 32 vCPUs (AMD EPYC).", "Together these used 8.6 vCPU-hours.", "Its runs, timed or not, include those on the perfect crystal, but not any shared ones behind its element's energy."]}}